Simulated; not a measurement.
{"formula": "Y2Mg", "space_group": "P4/mmm", "property": "magnetic ordering temperature, exchange couplings and magnons", "method": {"name": "r²SCAN linear response, with a classical Monte Carlo", "program": "The DFT code and UppASD 6.0.2"}, "notes": ["The spins are turned slightly, with all the electrons free to relax, and the energy is mapped on E = −Σ J e·e over pairs of unit vectors, so a positive J favours parallel spins.", "The response is on a k-mesh of 486 points, with 72 empty bands and a smearing of 0.1 eV.", "The model leaves out anisotropy, which can hold a collinear order against a small gain.", "The Curie–Weiss temperature is much rougher than an ordering temperature, and can have the wrong sign where couplings compete.", "A coupling's neighbours are the number of such pairs that an atom of its first site has, on average.", "An element's sites are numbered as they come in the structure.", "The remaining notes are on the crystal's structure and ground state.", "r²SCAN can give a metal moments that are too large, or that the real one lacks, and can choose the wrong order."], "caution": "Some of these results are doubtful; see the notes after them.", "structure": {"cell": {"a": 3.785, "c": 12.462}, "sites": [["Y", "1a", 0, 0, 0], ["Y", "1d", 0.5, 0.5, 0.5], ["Y", "2g", 0, 0, 0.3116], ["Mg", "2h", 0.5, 0.5, 0.1548]], "relaxed_in": "r²SCAN", "starting_structure": "a calculated one from the Alexandria database"}, "values": {"curie_temperature_K": null, "mean_field_temperature_K": null, "curie_weiss_temperature_K": 49, "model_keeps_the_order": false, "magnon_bandwidth_meV": null, "mean_spins_within_spheres_μB": {"Y3": 0.31}, "chief_couplings": [{"pair": "Y3–Y3", "distance_Å": 3.79, "neighbours": 4, "spins": "parallel", "J_meV": 10.7}, {"pair": "Y3–Y3", "distance_Å": 4.7, "neighbours": 1, "spins": "opposed", "J_meV": 4.3}, {"pair": "Y3–Y3", "distance_Å": 5.35, "neighbours": 4, "spins": "parallel", "J_meV": -4.5}, {"pair": "Y3–Y3", "distance_Å": 6.03, "neighbours": 4, "spins": "opposed", "J_meV": -5.9}, {"pair": "Y3–Y3", "distance_Å": 7.12, "neighbours": 4, "spins": "opposed", "J_meV": -6.1}, {"pair": "Y3–Y3", "distance_Å": 7.77, "neighbours": 1, "spins": "opposed", "J_meV": 6.1}, {"pair": "Y3–Y3", "distance_Å": 8.46, "neighbours": 8, "spins": "parallel", "J_meV": 1.5}, {"pair": "Y3–Y3", "distance_Å": 10.85, "neighbours": 4, "spins": "opposed", "J_meV": 2.4}]}, "ground_state": {"method": "r²SCAN", "program": "dft", "energy_above_hull_meV_per_atom": 17, "magnetic_order": "ferrimagnetic", "kind_of_order_is_decided_in_this_method": false}, "notes_on_the_results": {"notes": ["In this calculation it is a metal. The moment on Y1 (0.15 μB) counts as induced, and not as a spin.", "All of one atom's couplings add up to: Y3 +59.1 meV. In such a sum each counts as positive where it favours this order. The model fades them out between 7 and 14 Å, and each sum is of the faded ones, though the chief couplings are given whole. In the model, parallel spins lie 23 meV per spin above this order, with the structure held.", "Cooled in UppASD, the model ends in another collinear order, 14 meV per spin below this order. That gain is 31.5% of the cooled state's energy. In that state the Y3–Y3 pairs at 7.77 Å that are opposed in this order have a mean cosine of +1.00, and the Y3–Y3 pairs at 10.85 Å that are opposed in this order have a mean cosine of +1.00.", "In a classical Monte Carlo (UppASD) the cooled state orders at 270 K, against 334 K in mean field. Since that state isn't the collinear order that was calculated, neither of its temperatures is given as a value. Couplings from small turns may not hold so far from the calculated order, so they suggest only that turning some spins would lower it. Moments this small change their size as they turn, which the model leaves out, so the temperatures may be wrong by a factor of two or more. In a ferrimagnet the Curie–Weiss temperature describes only the susceptibility far above the transition, and says little about the transition itself.", "The remaining notes are on the crystal's structure and ground state.", "Another structure of this formula, one from the Materials Project in space group Cmcm, lies 8 meV per atom below the crystal.", "The magnetic order is undecided, since most of the net moment is that of Y spins, alone or in chains or layers, on which the other spins' couplings largely cancel, and no order was obtained that differs only in that these alternate.", "In its magnetic order, a distortion shifts atoms by up to 0.02 Å, which is averaged out in the structure that is given."]}, "run_times": {"this_property": ["r²SCAN single point (6 atoms, 100 k-points, spin-polarised, light settings): 27 s on 4 vCPUs (Intel Xeon).", "r²SCAN single point with exchange couplings (6 atoms, 486 k-points, spin-polarised): 4.3 min on 16 vCPUs (AMD EPYC).", "UppASD, classical Heisenberg Monte Carlo temperature scan with the model's ground state (2 spins and 128 couplings per cell, supercells of some thousands of spins): 41 s on 16 vCPUs (AMD EPYC).", "Together these used 81 vCPU-minutes."]}}